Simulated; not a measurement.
{"formula": "Bi12SiO20", "space_group": "I23", "property": "effective masses", "method": {"name": "r²SCAN without spin–orbit coupling or phonons, as the bare bands' conductivity masses, averaged over each edge's carriers at 300 K", "program": "The DFT code and BoltzTraP2 26.3.1", "known_error": "Without spin–orbit coupling, masses in compounds of Tl, Pb, Bi, Po or At can be far off, and in our tests on two lead chalcogenides were about four times the measured ones or more."}, "notes": ["The distance to the next band is the least at one k-point, among the states within 0.1 eV of the edge.", "Spin–orbit coupling on its heavy atoms can change the masses markedly.", "The remaining notes are on the crystal's structure and ground state.", "With spin–orbit coupling a gap in r²SCAN is usually too narrow, so it needn't be nearer the real one than the gap without."], "caution": "The crystal's structure or ground state is in some doubt; see the notes after the results.", "structure": {"cell": {"a": 10.147}, "sites": [["Bi", "24f", 0.0162, 0.1759, 0.3178], ["Si", "2a", 0, 0, 0], ["O", "8c", 0.1972, 0.1972, 0.1972], ["O", "8c", 0.4061, 0.4061, 0.4061], ["O", "24f", 0.0136, 0.3667, 0.7503]], "relaxed_in": "r²SCAN", "starting_structure": "a measured one from the Crystallography Open Database"}, "values": {"electron_mass_mₑ": 0.84, "electron_density_of_states_mass_mₑ": 2.3, "effective_density_of_conduction_states_at_300_K_per_cm3": 8.5e+19, "conduction_bottom_at": "H", "distance_to_the_next_conduction_band_eV": 0.0, "hole_mass_mₑ": 1.7, "hole_density_of_states_mass_mₑ": 3.0, "effective_density_of_valence_states_at_300_K_per_cm3": 1.3e+20, "valence_top_at": "Γ", "distance_to_the_next_valence_band_eV": 0.0}, "measured": ["Measured: electron mass 14 m_e (photocarrier kinetic response)."], "ground_state": {"method": "r²SCAN", "program": "dft", "energy_above_hull_meV_per_atom": 0, "magnetic_order": "none"}, "notes_on_the_results": {"notes": ["Two bands meet at the conduction bottom.", "The remaining notes are on the crystal's structure and ground state.", "The ground state's band edges weren't searched for again with spin–orbit coupling, so its gap with that may be too wide.", "Without spin–orbit coupling, a wide gap in r²SCAN of an oxide of Bi is typically within about 10% of the measured edge of absorption."]}, "run_times": {"this_property": ["r²SCAN single point with band energies, 6 runs (33 atoms, 3×3×3 k-mesh): from 12 s (bands at 11 k-points) to 5.2 min (bands at 320 k-points) on 16 vCPUs, summing to 14 min.", "r²SCAN single point with band energies (33 atoms, 3×3×3 k-mesh, bands at 2 k-points): 16 s on 4 vCPUs (AMD EPYC).", "BoltzTraP2, band interpolation and Boltzmann transport (33 atoms, 9 bands, 324 irreducible k-points): 6 s on 4 vCPUs (AMD EPYC).", "Together these used 3.7 vCPU-hours."]}}